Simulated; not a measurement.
{"series": "Wet etching by HCl, with 3 further water molecules: [M(OH)₃–OSi(OH)₃]⁻", "what_changes": "the element M", "about": "These values are gathered from the members' own records, and the series may have further members that aren't given here. A pair of members is compared in the methods that have both. The methods disagree on it if two put it in opposite orders, each by more than any stated margin, and it's otherwise too close to tell if one is within that margin. Signs are counted likewise. A percentage is null where the mean size is within the margin. Agreement between methods doesn't show that they're right.", "quantities": [{"quantity": "the free-energy barrier at 25 °C, in kJ/mol, as the largest rise from the separate reactants, their complex or an intermediate", "methods_and_checks": ["Each cluster is a free molecule, whose name gives the bond that breaks after a dash, or as atoms 1 and 2 of its SMILES, and one step's rate isn't a film's etch rate. The functionals' values are def2-TZVPD single points by PySCF 2.15.1, in SMD water unless another continuum is named, on B3LYP-D4's structures, which a learned potential proposed, and with B3LYP-D4's vibrations. Any CCSD(T) is Psi4 1.11's DLPNO, with MP2's correction to the basis limit and ωB97M-V's solvation. The separate reactants are the cluster alone, and the etchant with its waters, each at 1 mol/L but for water, which is pure. Every method's barrier is along the path whose top is the lowest found by ωB97M-V, though it may start from a minimum beside that path, and every method's highest free energy is on that same path, which needn't be the lowest by the other methods. These calculations missed their check against measurements. ωB97M-V's barriers are 13 kJ/mol (17%) off on average for molecules in water, and order 49 of 53 clearly different pairs rightly, but its differences are about as far off as the measured ones are large. Against films' etch rates it's 27 kJ/mol (30%) off for Si, Ge and their compounds, and 44 (54%) too low for metals' oxides. It orders only 24 of 35 clear pairs of films rightly, and wrongly makes nitride faster than silica in dilute HF, and Ge slower than Si in H₂O₂.", "A metal starts with at most four neighbours here, fewer than it has in many solids, and so may react far more easily than its film. Its levels include its uptake of water, which is taken to be fast, so they aren't like for like with a nonmetal's. It can take up only the case's own few waters, which it shares with any second metal, so it may still have too few.", "The etchant's parts start together, and the cost of bringing them together from a dilute bath is left out."], "members": [{"member": "[Al(OH)₃–OSi(OH)₃]⁻", "note": "Binding first. Its zero leaves out the coming together of Cl⁻ and H₃O⁺ from a dilute bath, whose free energy is +22 kJ/mol by ωB97M-V at 1 mol/L, from three waters round each.", "ωB97M-V": 49.6, "PBE0-D3(BJ)": 54.4, "r²SCAN-D4": 53.1, "LC-ωPBE-D3(BJ)": 48.1, "ωB97M-V in C-PCM": 45.7}, {"member": "[Ga(OH)₃–OSi(OH)₃]⁻", "note": "Binding first. Its zero leaves out the coming together of Cl⁻ and H₃O⁺ from a dilute bath, whose free energy is +22 kJ/mol by ωB97M-V at 1 mol/L, from three waters round each. Its record lists a doubt.", "ωB97M-V": 43.8, "PBE0-D3(BJ)": 44.1, "r²SCAN-D4": 34.3, "LC-ωPBE-D3(BJ)": 45.4, "ωB97M-V in C-PCM": 39.3}, {"member": "[In(OH)₃–OSi(OH)₃]⁻", "note": "Binding first. Its zero leaves out the coming together of Cl⁻ and H₃O⁺ from a dilute bath, whose free energy is +22 kJ/mol by ωB97M-V at 1 mol/L, from three waters round each.", "ωB97M-V": 25.8, "PBE0-D3(BJ)": 21.1, "r²SCAN-D4": 19.2, "LC-ωPBE-D3(BJ)": 21.8, "ωB97M-V in C-PCM": 25.4}], "agreement": {"margin": 4.0, "all methods": {"on_each_member's_sign": {"agree": 3, "disagree": 0}, "on_each_pair's_order": {"agree": 2, "disagree": 0, "too_close_to_tell": 1}}, "PBE0-D3(BJ) against ωB97M-V": {"on_each_member's_sign": {"agree": 3, "disagree": 0}, "on_each_pair's_order": {"agree": 3, "disagree": 0}, "mean_difference": 0.133, "mean_absolute_difference_as_percent_of_the_mean_size": 8.2, "mean_absolute_difference_in_changes_between_members_as_percent_of_their_mean_size": 39.9}, "r²SCAN-D4 against ωB97M-V": {"on_each_member's_sign": {"agree": 3, "disagree": 0}, "on_each_pair's_order": {"agree": 3, "disagree": 0}, "mean_difference": -4.2, "mean_absolute_difference_as_percent_of_the_mean_size": 16.4, "mean_absolute_difference_in_changes_between_members_as_percent_of_their_mean_size": 54.6}, "LC-ωPBE-D3(BJ) against ωB97M-V": {"on_each_member's_sign": {"agree": 3, "disagree": 0}, "on_each_pair's_order": {"agree": 2, "disagree": 0, "too_close_to_tell": 1}, "mean_difference": -1.3, "mean_absolute_difference_as_percent_of_the_mean_size": 6.0, "mean_absolute_difference_in_changes_between_members_as_percent_of_their_mean_size": 23.5}, "ωB97M-V in C-PCM against ωB97M-V": {"on_each_member's_sign": {"agree": 3, "disagree": 0}, "on_each_pair's_order": {"agree": 3, "disagree": 0}, "mean_difference": -2.93, "mean_absolute_difference_as_percent_of_the_mean_size": 7.4, "mean_absolute_difference_in_changes_between_members_as_percent_of_their_mean_size": 17.2}}}, {"quantity": "the path's highest free energy above the separate reactants at 25 °C, in kJ/mol", "methods_and_checks": ["Each cluster is a free molecule, whose name gives the bond that breaks after a dash, or as atoms 1 and 2 of its SMILES, and one step's rate isn't a film's etch rate. The functionals' values are def2-TZVPD single points by PySCF 2.15.1, in SMD water unless another continuum is named, on B3LYP-D4's structures, which a learned potential proposed, and with B3LYP-D4's vibrations. Any CCSD(T) is Psi4 1.11's DLPNO, with MP2's correction to the basis limit and ωB97M-V's solvation. The separate reactants are the cluster alone, and the etchant with its waters, each at 1 mol/L but for water, which is pure. Every method's barrier is along the path whose top is the lowest found by ωB97M-V, though it may start from a minimum beside that path, and every method's highest free energy is on that same path, which needn't be the lowest by the other methods. These calculations missed their check against measurements. ωB97M-V's barriers are 13 kJ/mol (17%) off on average for molecules in water, and order 49 of 53 clearly different pairs rightly, but its differences are about as far off as the measured ones are large. Against films' etch rates it's 27 kJ/mol (30%) off for Si, Ge and their compounds, and 44 (54%) too low for metals' oxides. It orders only 24 of 35 clear pairs of films rightly, and wrongly makes nitride faster than silica in dilute HF, and Ge slower than Si in H₂O₂.", "A metal starts with at most four neighbours here, fewer than it has in many solids, and so may react far more easily than its film. Its levels include its uptake of water, which is taken to be fast, so they aren't like for like with a nonmetal's. It can take up only the case's own few waters, which it shares with any second metal, so it may still have too few.", "The etchant's parts start together, and the cost of bringing them together from a dilute bath is left out."], "members": [{"member": "[Al(OH)₃–OSi(OH)₃]⁻", "ωB97M-V": 14.2, "PBE0-D3(BJ)": 15.7, "r²SCAN-D4": 14.9, "LC-ωPBE-D3(BJ)": 16.1, "ωB97M-V in C-PCM": -2.5}, {"member": "[Ga(OH)₃–OSi(OH)₃]⁻", "ωB97M-V": -4.1, "PBE0-D3(BJ)": -6.9, "r²SCAN-D4": -13.6, "LC-ωPBE-D3(BJ)": -0.7, "ωB97M-V in C-PCM": -24.4}, {"member": "[In(OH)₃–OSi(OH)₃]⁻", "ωB97M-V": -47.5, "PBE0-D3(BJ)": -37.2, "r²SCAN-D4": -45.6, "LC-ωPBE-D3(BJ)": -38.0, "ωB97M-V in C-PCM": -66.3}], "agreement": {"margin": 4.0, "all methods": {"on_each_member's_sign": {"agree": 1, "disagree": 0, "too_close_to_tell": 2}, "on_each_pair's_order": {"agree": 3, "disagree": 0}}, "PBE0-D3(BJ) against ωB97M-V": {"on_each_member's_sign": {"agree": 3, "disagree": 0}, "on_each_pair's_order": {"agree": 3, "disagree": 0}, "mean_difference": 3.0, "mean_absolute_difference_as_percent_of_the_mean_size": 22.2, "mean_absolute_difference_in_changes_between_members_as_percent_of_their_mean_size": 21.2}, "r²SCAN-D4 against ωB97M-V": {"on_each_member's_sign": {"agree": 3, "disagree": 0}, "on_each_pair's_order": {"agree": 3, "disagree": 0}, "mean_difference": -2.3, "mean_absolute_difference_as_percent_of_the_mean_size": 18.4, "mean_absolute_difference_in_changes_between_members_as_percent_of_their_mean_size": 18.5}, "LC-ωPBE-D3(BJ) against ωB97M-V": {"on_each_member's_sign": {"agree": 2, "disagree": 0, "too_close_to_tell": 1}, "on_each_pair's_order": {"agree": 3, "disagree": 0}, "mean_difference": 4.93, "mean_absolute_difference_as_percent_of_the_mean_size": 22.5, "mean_absolute_difference_in_changes_between_members_as_percent_of_their_mean_size": 12.3}, "ωB97M-V in C-PCM against ωB97M-V": {"on_each_member's_sign": {"agree": 2, "disagree": 0, "too_close_to_tell": 1}, "on_each_pair's_order": {"agree": 3, "disagree": 0}, "mean_difference": -18.6, "mean_absolute_difference_as_percent_of_the_mean_size": 84.8, "mean_absolute_difference_in_changes_between_members_as_percent_of_their_mean_size": 5.8}}}, {"quantity": "the free energy of the whole reaction with the neutral reagent, between separate molecules with no explicit water at 25 °C, in kJ/mol", "methods_and_checks": ["Each cluster is a free molecule, whose name gives the bond that breaks after a dash, or as atoms 1 and 2 of its SMILES, and one step's rate isn't a film's etch rate. The functionals' values are def2-TZVPD single points by PySCF 2.15.1, in SMD water unless another continuum is named, on B3LYP-D4's structures, which a learned potential proposed, and with B3LYP-D4's vibrations. Any CCSD(T) is Psi4 1.11's DLPNO, with MP2's correction to the basis limit and ωB97M-V's solvation. The separate reactants are the cluster alone, and the etchant with its waters, each at 1 mol/L but for water, which is pure.", "Against eight measured equilibria, ωB97M-V's net reactions are 28 kJ/mol (109%) too favourable for the four in which HF replaces a borate's OH, and 6 (47%) off on average for the rest."], "members": [{"member": "[Al(OH)₃–OSi(OH)₃]⁻", "ωB97M-V": -27.8, "PBE0-D3(BJ)": -30.4, "r²SCAN-D4": -25.9, "LC-ωPBE-D3(BJ)": -28.0, "CCSD(T)": -27.1, "ωB97M-V in C-PCM": -24.4}, {"member": "[Ga(OH)₃–OSi(OH)₃]⁻", "ωB97M-V": -58.6, "PBE0-D3(BJ)": -61.1, "r²SCAN-D4": -56.6, "LC-ωPBE-D3(BJ)": -56.7, "CCSD(T)": -57.4, "ωB97M-V in C-PCM": -56.0}, {"member": "[In(OH)₃–OSi(OH)₃]⁻", "ωB97M-V": -76.3, "PBE0-D3(BJ)": -78.7, "r²SCAN-D4": -74.8, "LC-ωPBE-D3(BJ)": -73.1, "CCSD(T)": -74.4, "ωB97M-V in C-PCM": -75.6}], "agreement": {"margin": 4.0, "all methods": {"on_each_member's_sign": {"agree": 3, "disagree": 0}, "on_each_pair's_order": {"agree": 3, "disagree": 0}}, "PBE0-D3(BJ) against ωB97M-V": {"on_each_member's_sign": {"agree": 3, "disagree": 0}, "on_each_pair's_order": {"agree": 3, "disagree": 0}, "mean_difference": -2.5, "mean_absolute_difference_as_percent_of_the_mean_size": 4.6, "mean_absolute_difference_in_changes_between_members_as_percent_of_their_mean_size": 0.4}, "r²SCAN-D4 against ωB97M-V": {"on_each_member's_sign": {"agree": 3, "disagree": 0}, "on_each_pair's_order": {"agree": 3, "disagree": 0}, "mean_difference": 1.8, "mean_absolute_difference_as_percent_of_the_mean_size": 3.3, "mean_absolute_difference_in_changes_between_members_as_percent_of_their_mean_size": 1.0}, "LC-ωPBE-D3(BJ) against ωB97M-V": {"on_each_member's_sign": {"agree": 3, "disagree": 0}, "on_each_pair's_order": {"agree": 3, "disagree": 0}, "mean_difference": 1.63, "mean_absolute_difference_as_percent_of_the_mean_size": 3.3, "mean_absolute_difference_in_changes_between_members_as_percent_of_their_mean_size": 7.0}, "CCSD(T) against ωB97M-V": {"on_each_member's_sign": {"agree": 3, "disagree": 0}, "on_each_pair's_order": {"agree": 3, "disagree": 0}, "mean_difference": 1.27, "mean_absolute_difference_as_percent_of_the_mean_size": 2.3, "mean_absolute_difference_in_changes_between_members_as_percent_of_their_mean_size": 2.5}, "ωB97M-V in C-PCM against ωB97M-V": {"on_each_member's_sign": {"agree": 3, "disagree": 0}, "on_each_pair's_order": {"agree": 3, "disagree": 0}, "mean_difference": 2.23, "mean_absolute_difference_as_percent_of_the_mean_size": 4.1, "mean_absolute_difference_in_changes_between_members_as_percent_of_their_mean_size": 5.6}}}]}